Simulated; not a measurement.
{"formula": "LaIBr2", "space_group": "Cmcm", "property": "orbital make-up of the electronic states", "method": {"name": "r²SCAN+rVV10, with Löwdin's projections of the states", "program": "our DFT code", "known_error": "In our tests on 61 crystals, our DFT code and VASP agreed within 0.05 eV on a centre and 1 point on a share nine times in ten, but another choice of orbitals often changes a share by 10 to 60% of itself, and typically moves a centre by 0.1 eV, or by 0.3 for an early metal's d and 0.7 for a metal's p."}, "notes": ["Our DFT code projects the states on free atoms' orbitals, made orthogonal by Löwdin's method, and our own script averages over energy, so counts and shares are approximate.", "A shell's centre is the mean energy of the middle 80% of its filled states, over all its element's atoms, and its marks are the means around their 10% and 90% points. Its count includes its share of the bonds, so a formally empty shell has one too.", "Energies are from the valence-band top, and states are counted down to −12 eV, or −17 for La 5d, I 5p and Br 4p. A shell may have gaps between its marks, so its centre is a mean and needn't be a level. Weight in a distant band can pull a mark far out, and the centre too.", "The shares of the highest filled and the lowest empty state are means over any states that are degenerate with them. Those within 0.3 eV can differ, since a flatter band nearby can outweigh that state.", "The rest of the states lies in shells that aren't named, such as most elements' outer s, or in no orbital, as between the atoms. Most metals' empty p shells aren't projected on, so their neighbours' counts and shares take in part of that weight.", "The d shell of La is wide enough to take in part of the neighbours' states, so its weight in the filled states can be too high.", "The f shell of La is empty in the free atom, so its count is mixed in from other states, and its weight in the filled states depends much on the projection.", "r²SCAN puts the empty f levels of La too low, so their share of the lowest empty states can be too high.", "These states are calculated without spin–orbit coupling, which would split Br 4p and I 5p.", "The remaining notes are on the crystal's structure and ground state.", "The gap of a halide in r²SCAN+rVV10 is typically 25 to 35% too narrow, by our tests.", "With spin–orbit coupling a gap in r²SCAN+rVV10 is usually too narrow, so it needn't be nearer the real one than the gap without."], "caution": "The crystal's structure or ground state is in some doubt; see the notes after the results.", "values": {"filled_shells": {"La 5d": {"electrons_per_atom": 1.7, "centre_eV": null, "lower_mark_eV": null, "upper_mark_eV": -1.1}, "La 4f": {"electrons_per_atom": 0.2, "centre_eV": -1.63, "lower_mark_eV": -3.1, "upper_mark_eV": -0.5}, "I 5p": {"electrons_per_atom": 5.3, "centre_eV": -1.25, "lower_mark_eV": -3.0, "upper_mark_eV": -0.4}, "Br 4p": {"electrons_per_atom": 5.3, "centre_eV": -2.43, "lower_mark_eV": -3.6, "upper_mark_eV": -1.0}}, "shares_within_0.3_eV_of_the_valence_band_top_percent": {"I 5p": 69, "Br 4p": 27, "La 5d": 2, "La 4f": 1, "the rest": 1}, "shares_within_0.3_eV_of_the_conduction_band_bottom_percent": {"La 4f": 80, "La 5d": 15, "Br 4p": 2, "the rest": 2}, "shares_of_the_highest_filled_state_percent": {"I 5p": 63, "Br 4p": 34, "La 5d": 1, "the rest": 1}, "shares_of_the_lowest_empty_state_percent": {"La 5d": 68, "La 4f": 17, "Br 4p": 6, "the rest": 8}}, "structure": {"cell": {"a": 4.429, "b": 12.568, "c": 9.321}, "sites": [["La", "4c", 0, 0.2524, 0.25], ["I", "4c", 0, 0.5644, 0.25], ["Br", "8f", 0, 0.1497, 0.5633]], "relaxed_in": "r²SCAN+rVV10", "starting_structure": "a calculated one, made by putting other elements into a structure from the Materials Project or the Crystallography Open Database and relaxing it with the learned potential PET-OMat"}, "ground_state": {"method": "r²SCAN+rVV10", "program": "our DFT code", "energy_above_hull_meV_per_atom": 12, "magnetic_order": "none"}, "notes_on_the_results": {"notes": ["Part of La 5d lies far down, among the s bands, which pull its lower mark down to −12.5 eV, and can pull its centre too, which comes out at −3.36 eV, so neither is given as a value.", "The remaining notes are on the crystal's structure and ground state.", "The crystal's relaxation moved far from the starting structure.", "The crystal's strongest bonds, judged by their lengths, formed layers before its relaxation, and now form a three-dimensional network.", "Another structure of this formula, one from OQMD in space group P2_1/m, lies 11 meV per atom below the crystal."]}, "run_times": {"this_property": ["Our DFT code, r²SCAN+rVV10 single point with density of states (8 atoms, 108 k-points, 1,014-point k-mesh for the density of states): 52 s on 16 vCPUs (Intel Xeon)."]}}